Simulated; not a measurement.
{"formula": "AgGaS2", "space_group": "Pna2_1", "property": "point defect", "of": {"defect": "Ag vacancy"}, "method": {"name": "r²SCAN supercell at one k-point, searched from several starting structures in PBEsol, corrected for its size, and set against HSE06's band edges", "program": "VASP 6.6.1, with our DFT code for the band edges and the permittivity, and pydefect 0.10.1 for the correction"}, "notes": ["Charges from +1 to −1 were calculated, in a supercell of 64 atoms whose images lie 12.3 Å apart. There, at one mean-value k-point, away from Γ, VASP relaxed eight defect structures with PBEsol, and then, with r²SCAN, the best at each charge that the defect held. A relaxation stops, often at its first step in the second functional, once it is predicted to gain under 4 meV more in the first or 8 meV in the second, and that gain is counted. One that runs out of steps may have up to 50 meV left. The size correction (after Kumagai and Oba) uses a static permittivity of 8.7 to 9.1 by axis.", "Only the nearest neighbours are listed, so longer bonds may be left out.", "The remaining notes are on the crystal's structure and ground state.", "r²SCAN puts Cu's and Ag's filled d levels too high, so such a compound's gap is typically 0.6 to 1.1 eV too narrow, and can close."], "caution": "Some of these results are doubtful; see the notes after them.", "structure": {"cell": {"a": 6.631, "b": 8.043, "c": 6.478}, "sites": [["Ag", "4a", 0.0856, 0.1263, 0], ["Ga", "4a", 0.0689, 0.6261, 0.008], ["S", "4a", 0.0589, 0.6083, 0.6545], ["S", "4a", 0.1001, 0.1404, 0.6097]], "relaxed_in": "r²SCAN", "starting_structure": "a guess, made by putting other elements into another crystal's structure, and relaxing or resizing it with learned potentials"}, "values": {"host_band_gap_eV": 2.38, "stable_charges": [0, -1], "transition_levels": [{"charges": "0/-1", "above_valence_band_eV": 0.12, "below_conduction_band_eV": 2.26, "kind": "shallow acceptor"}], "formation_energy_with_fermi_level_at_valence_band_top_eV": {"+1": 1.52, "0": 1.15, "-1": 1.27}, "formation_energy_with_fermi_level_in_mid_gap_eV": 0.07, "growth_for_these_energies": {"favours_the_defect": "most", "chemical_potentials_from_elements_at_0_K_eV": {"Ag": -0.49}, "in_equilibrium_with": ["elemental S", "solid Ga₂S₃ from the Materials Project"]}, "opposite_growth": {"chemical_potentials_from_elements_at_0_K_eV": {"Ag": 0.0}, "in_equilibrium_with": ["elemental Ag"], "adds_to_formation_energy_eV": 0.49}}, "ground_state": {"method": "r²SCAN", "program": "our DFT code", "energy_above_hull_meV_per_atom": 0, "magnetic_order": "none"}, "notes_on_the_results": {"notes": ["Aligned by the mean electrostatic potential, HSE06's valence-band top lies 0.48 eV below r²SCAN's, and its conduction-band bottom 0.22 eV above r²SCAN's, whose gap is 1.68 eV with the supercell's settings. Unless it is said below, a deep level stays put while those edges move, so its depth changes by that edge's shift.", "The level (0/−1) is shallow: no deeper state of its hole was found by a search that began in PBEsol, and a hydrogen-like model with a calculated band mass of 0.7 free-electron masses binds it by roughly 0.12 eV. No positive state was found to be stable in the gap (though the crossing (+1/−1) lies only 0.13 eV inside the valence band).", "At a charge of −1, its 4 nearest S (at first 2.53 to 2.57 Å away) move about 0.1 Å inwards.", "At a charge of +1 it or the atoms near it can rearrange, but the best such structure that was found misses being stable by 0.38 eV where it comes nearest: one S atom nearby moves 1.2 Å, and then has 1 S at 2.12 Å, 1 Ga at 2.40 Å and 1 Ag at 2.52 Å, while one other S atom moves 0.7 Å towards the site.", "With the Fermi level less than 1.12 eV below the conduction-band bottom its energy is below zero, so it would form until it had pushed the Fermi level back.", "Another form of this crystal is 3 meV per atom lower, so this one may be unstable to a distortion that this supercell can't hold."], "on_the_method": {"known_error": "This sort of defect wasn't checked systematically, but donors' levels deeper than 0.1 eV were 0.4 eV from measured ones on average, and anion vacancies' 0.6 eV; formation energies were 0.5 eV off for Schottky and Frenkel pairs, nearly all in halides, and a like calculation of neutral oxygen vacancies was 0.8 eV off."}}, "run_times": {"this_property": ["Our DFT code, r²SCAN single point (16 atoms, 36 k-points): 17 s on 4 vCPUs (AMD EPYC).", "Our DFT code, HSE06 single point with band energies (16 atoms, 36 k-points, bands at 1 k-point): 1.8 min on 16 vCPUs (AMD EPYC).", "Our DFT code, r²SCAN single point with band energies (16 atoms, 64 k-points, bands at 4 k-points): 21 s on 4 vCPUs (AMD EPYC).", "Our DFT code, r²SCAN DFPT Γ-point phonons, permittivity and Born charges with their ground state (16 atoms, 48 k-points, further k-points of its own for the field's response): 1.9 min on 16 vCPUs (AMD EPYC).", "pydefect, finite-size charge corrections, 7 runs: 2 s each on 4 vCPUs (Intel Xeon), summing to 14 s.", "Its runs, timed or not, include those on the perfect crystal, and any on an element, but not those behind its hull of competing phases."]}}